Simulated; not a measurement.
{"series": "Ions by the loss of F from MoF2Clₙ, in the gas", "what_changes": "the number of Cl ligands, n", "about": "These values are gathered from the members' own records, and the series may have further members that aren't given here. A pair of members is compared in the methods that have both. The methods disagree on it if two put it in opposite orders, each by more than any stated margin, and it's otherwise too close to tell if one is within that margin. Signs are counted likewise. A percentage is null where the mean size is within the margin. Agreement between methods doesn't show that they're right.", "quantities": [{"quantity": "the threshold at 0 K of dissociative attachment, with the electron on what is lost, in eV", "methods_and_checks": ["A threshold is the least energy that an electron has to bring for the parts at rest, with no barrier or resonance calculated, and a negative one means that the step gives out energy. Single points in PySCF, in a triple-zeta basis with diffuse functions (quadruple zeta for CCSD(T)), on ωB97X-D3(BJ) structures, with a shared spin–orbit shift and, unless the value is vertical, zero-point energy. A member may never have been made. Each ion has the lowest form that any start reached. Other isomers weren't searched for, and may lie lower. Thresholds of attachment aren't checked against measurements."], "members": [{"member": "e⁻ + MoF2 → MoF + F⁻", "ωB97M-V": 1.92, "PBE0-D3(BJ)": 1.9, "r²SCAN-D4": 1.96, "B2GP-PLYP-D3(BJ)": 1.92, "CCSD(T)": 1.91}, {"member": "e⁻ + MoF2Cl → MoFCl + F⁻", "ωB97M-V": 2.0, "PBE0-D3(BJ)": 2.01, "r²SCAN-D4": 2.1, "B2GP-PLYP-D3(BJ)": 1.97, "CCSD(T)": 1.97}, {"member": "e⁻ + MoF2Cl2 → MoFCl2 + F⁻", "ωB97M-V": 1.22, "PBE0-D3(BJ)": 1.31, "r²SCAN-D4": 1.54, "B2GP-PLYP-D3(BJ)": 1.26, "CCSD(T)": 1.2}, {"member": "e⁻ + MoF2Cl3 → MoFCl3 + F⁻", "ωB97M-V": 0.08, "PBE0-D3(BJ)": 0.21, "r²SCAN-D4": 0.53, "B2GP-PLYP-D3(BJ)": 0.2, "CCSD(T)": 0.18}, {"member": "e⁻ + MoF2Cl4 → MoFCl4 + F⁻", "ωB97M-V": -0.7, "PBE0-D3(BJ)": -0.41, "r²SCAN-D4": 0.06, "B2GP-PLYP-D3(BJ)": -0.29, "CCSD(T)": -0.44}], "agreement": {"margin": 0.05, "all methods": {"on_each_member's_sign": {"agree": 4, "disagree": 1}, "on_each_pair's_order": {"agree": 9, "disagree": 0, "too_close_to_tell": 1}}, "PBE0-D3(BJ) against ωB97M-V": {"on_each_member's_sign": {"agree": 5, "disagree": 0}, "on_each_pair's_order": {"agree": 10, "disagree": 0}, "mean_difference": 0.1, "mean_absolute_difference_as_percent_of_the_mean_size": 9.1, "mean_absolute_difference_in_changes_between_members_as_percent_of_their_mean_size": 10.2}, "r²SCAN-D4 against ωB97M-V": {"on_each_member's_sign": {"agree": 4, "disagree": 1}, "on_each_pair's_order": {"agree": 10, "disagree": 0}, "mean_difference": 0.334, "mean_absolute_difference_as_percent_of_the_mean_size": 28.2, "mean_absolute_difference_in_changes_between_members_as_percent_of_their_mean_size": 24.7}, "B2GP-PLYP-D3(BJ) against ωB97M-V": {"on_each_member's_sign": {"agree": 5, "disagree": 0}, "on_each_pair's_order": {"agree": 9, "disagree": 0, "too_close_to_tell": 1}, "mean_difference": 0.108, "mean_absolute_difference_as_percent_of_the_mean_size": 10.1, "mean_absolute_difference_in_changes_between_members_as_percent_of_their_mean_size": 13.8}, "CCSD(T) against ωB97M-V": {"on_each_member's_sign": {"agree": 5, "disagree": 0}, "on_each_pair's_order": {"agree": 10, "disagree": 0}, "mean_difference": 0.06, "mean_absolute_difference_as_percent_of_the_mean_size": 7.1, "mean_absolute_difference_in_changes_between_members_as_percent_of_their_mean_size": 9.7}}}, {"quantity": "the threshold at 0 K of dissociative ionisation, in eV", "methods_and_checks": ["A threshold is the least energy that an electron has to bring for the parts at rest, with no barrier or resonance calculated, and a negative one means that the step gives out energy. Single points in PySCF, in a triple-zeta basis with diffuse functions (quadruple zeta for CCSD(T)), on ωB97X-D3(BJ) structures, with a shared spin–orbit shift and, unless the value is vertical, zero-point energy. A member may never have been made. Each ion has the lowest form that any start reached. Other isomers weren't searched for, and may lie lower. The check that follows covers only the members that are marked as within it. On 16 measured thresholds of dissociative ionisation (of halomethanes, three hydrides and three carbonyls), ωB97M-V is off by a mean of 0.25 eV (2.1%), which passes the limit of 3% that was set beforehand, as do its trends."], "members": [{"member": "e⁻ + MoF2 → MoF⁺ + F + 2 e⁻", "ωB97M-V": 13.12, "PBE0-D3(BJ)": 13.16, "r²SCAN-D4": 13.51, "B2GP-PLYP-D3(BJ)": 13.18, "CCSD(T)": 13.27}, {"member": "e⁻ + MoF2Cl → MoFCl⁺ + F + 2 e⁻", "ωB97M-V": 14.08, "PBE0-D3(BJ)": 13.97, "r²SCAN-D4": 14.03, "B2GP-PLYP-D3(BJ)": 14.0, "CCSD(T)": 14.03}, {"member": "e⁻ + MoF2Cl2 → MoFCl2⁺ + F + 2 e⁻", "ωB97M-V": 13.73, "PBE0-D3(BJ)": 13.61, "r²SCAN-D4": 13.71, "B2GP-PLYP-D3(BJ)": 13.62, "CCSD(T)": 13.65}, {"member": "e⁻ + MoF2Cl3 → MoFCl3⁺ + F + 2 e⁻", "ωB97M-V": 12.52, "PBE0-D3(BJ)": 12.38, "r²SCAN-D4": 12.55, "B2GP-PLYP-D3(BJ)": 12.35, "CCSD(T)": 12.48}, {"member": "e⁻ + MoF2Cl4 → MoFCl4⁺ + F + 2 e⁻", "ωB97M-V": 12.18, "PBE0-D3(BJ)": 12.1, "r²SCAN-D4": 12.35, "B2GP-PLYP-D3(BJ)": 12.08, "CCSD(T)": 12.18}], "agreement": {"margin": 0.05, "all methods": {"on_each_member's_sign": {"agree": 5, "disagree": 0}, "on_each_pair's_order": {"agree": 10, "disagree": 0}}, "PBE0-D3(BJ) against ωB97M-V": {"on_each_member's_sign": {"agree": 5, "disagree": 0}, "on_each_pair's_order": {"agree": 10, "disagree": 0}, "mean_difference": -0.082, "mean_absolute_difference_as_percent_of_the_mean_size": 0.7, "mean_absolute_difference_in_changes_between_members_as_percent_of_their_mean_size": 8.0}, "r²SCAN-D4 against ωB97M-V": {"on_each_member's_sign": {"agree": 5, "disagree": 0}, "on_each_pair's_order": {"agree": 10, "disagree": 0}, "mean_difference": 0.104, "mean_absolute_difference_as_percent_of_the_mean_size": 1.0, "mean_absolute_difference_in_changes_between_members_as_percent_of_their_mean_size": 21.4}, "B2GP-PLYP-D3(BJ) against ωB97M-V": {"on_each_member's_sign": {"agree": 5, "disagree": 0}, "on_each_pair's_order": {"agree": 10, "disagree": 0}, "mean_difference": -0.08, "mean_absolute_difference_as_percent_of_the_mean_size": 0.8, "mean_absolute_difference_in_changes_between_members_as_percent_of_their_mean_size": 9.8}, "CCSD(T) against ωB97M-V": {"on_each_member's_sign": {"agree": 5, "disagree": 0}, "on_each_pair's_order": {"agree": 10, "disagree": 0}, "mean_difference": -0.004, "mean_absolute_difference_as_percent_of_the_mean_size": 0.5, "mean_absolute_difference_in_changes_between_members_as_percent_of_their_mean_size": 10.2}}}, {"quantity": "the threshold at 0 K of dissociative attachment, with the electron on what remains, in eV", "methods_and_checks": ["A threshold is the least energy that an electron has to bring for the parts at rest, with no barrier or resonance calculated, and a negative one means that the step gives out energy. Single points in PySCF, in a triple-zeta basis with diffuse functions (quadruple zeta for CCSD(T)), on ωB97X-D3(BJ) structures, with a shared spin–orbit shift and, unless the value is vertical, zero-point energy. A member may never have been made. Each ion has the lowest form that any start reached. Other isomers weren't searched for, and may lie lower. Thresholds of attachment aren't checked against measurements."], "members": [{"member": "e⁻ + MoF2 → MoF⁻ + F", "note": "The methods disagree on the spin of MoF⁻: the septet is lower in r²SCAN-D4, by up to 0.07 eV. The relaxed MoF⁻ is taken as the quintet in every method.", "ωB97M-V": 4.38, "PBE0-D3(BJ)": 4.47, "r²SCAN-D4": 4.63, "B2GP-PLYP-D3(BJ)": 4.48, "CCSD(T)": 4.31}, {"member": "e⁻ + MoF2Cl → MoFCl⁻ + F", "ωB97M-V": 3.49, "PBE0-D3(BJ)": 3.32, "r²SCAN-D4": 3.52, "B2GP-PLYP-D3(BJ)": 3.44, "CCSD(T)": 3.35}, {"member": "e⁻ + MoF2Cl2 → MoFCl2⁻ + F", "ωB97M-V": 2.41, "PBE0-D3(BJ)": 2.47, "r²SCAN-D4": 2.84, "B2GP-PLYP-D3(BJ)": 2.54, "CCSD(T)": 2.4}, {"member": "e⁻ + MoF2Cl3 → MoFCl3⁻ + F", "note": "CCSD(T) is unsure, since its triples move it by 0.82 eV for this value.", "ωB97M-V": 0.65, "PBE0-D3(BJ)": 0.88, "r²SCAN-D4": 1.41, "B2GP-PLYP-D3(BJ)": 1.0, "CCSD(T)": 0.83}, {"member": "e⁻ + MoF2Cl4 → MoFCl4⁻ + F", "note": "ωB97M-V is 0.43 eV from CCSD(T) for this value, so the main value is unsure. CCSD(T) is unsure, since its triples move it by 1.21 eV for this value.", "ωB97M-V": -1.6, "PBE0-D3(BJ)": -1.15, "r²SCAN-D4": -0.36, "B2GP-PLYP-D3(BJ)": -0.82, "CCSD(T)": -1.18}], "agreement": {"margin": 0.05, "all methods": {"on_each_member's_sign": {"agree": 5, "disagree": 0}, "on_each_pair's_order": {"agree": 10, "disagree": 0}}, "PBE0-D3(BJ) against ωB97M-V": {"on_each_member's_sign": {"agree": 5, "disagree": 0}, "on_each_pair's_order": {"agree": 10, "disagree": 0}, "mean_difference": 0.132, "mean_absolute_difference_as_percent_of_the_mean_size": 8.0, "mean_absolute_difference_in_changes_between_members_as_percent_of_their_mean_size": 9.5}, "r²SCAN-D4 against ωB97M-V": {"on_each_member's_sign": {"agree": 5, "disagree": 0}, "on_each_pair's_order": {"agree": 10, "disagree": 0}, "mean_difference": 0.542, "mean_absolute_difference_as_percent_of_the_mean_size": 21.6, "mean_absolute_difference_in_changes_between_members_as_percent_of_their_mean_size": 19.8}, "B2GP-PLYP-D3(BJ) against ωB97M-V": {"on_each_member's_sign": {"agree": 5, "disagree": 0}, "on_each_pair's_order": {"agree": 10, "disagree": 0}, "mean_difference": 0.262, "mean_absolute_difference_as_percent_of_the_mean_size": 11.3, "mean_absolute_difference_in_changes_between_members_as_percent_of_their_mean_size": 12.9}, "CCSD(T) against ωB97M-V": {"on_each_member's_sign": {"agree": 5, "disagree": 0}, "on_each_pair's_order": {"agree": 10, "disagree": 0}, "mean_difference": 0.076, "mean_absolute_difference_as_percent_of_the_mean_size": 6.5, "mean_absolute_difference_in_changes_between_members_as_percent_of_their_mean_size": 9.3}}}]}